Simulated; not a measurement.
{"reaction": "SnMe(OH)3 → SnMe(OH)2 + OH", "what": "Loss of OH from trihydroxo(methyl)tin as a radical, in the gas", "ligands": {"Me": "methyl", "OH": "hydroxo"}, "about": "Each species is calculated as one uncharged molecule in vacuum, in its lowest form found, whatever its form in a real solid, liquid or vapour. Molecules are chosen to fill series, and some have never been made.", "series": ["Loss of OH from MMe(OH)3 as a radical, in the gas", "Loss of X from SnMeX3 as a radical, in the gas", "Loss of OH from Sn(OH)3Z as a radical, in the gas", "Loss of OH from Sn(OH)ₙMe₄₋ₙ as a radical, in the gas"], "method": {"program": "The DFT code, in Gaussian basis sets, with all electrons and scalar relativity (X2C).", "structures": "Shapes, conformers and spins were searched with the learned potential OrbMol-v2. The lowest few of each spin were then relaxed in PBE0-D3(BJ), which also gave the harmonic vibrations. That used x2c-TZVPPall on C and H, and the energies' basis on other atoms.", "energies": "Single points on those structures, each with a search for lower electronic states, in x2c-TZVPPall (quadruple zeta from K on) with added diffuse functions, and with no counterpoise correction. Open shells are unrestricted, and so is a singlet where that lowers it. Each species has the spin that is lowest in ωB97M-V, which is the main method. ωB97M(2) is a double hybrid.", "CCSD(T)": "On restricted Hartree–Fock orbitals, in x2c-TZVPPall, plus MP2's change on going to x2c-QZVPPall with added diffuse functions. Hf to Hg instead have cc-pwCVTZ-PP and cc-pwCVQZ-PP, with core potentials. The valence is correlated, with any shells just under it, and the rest is frozen. It isn't extrapolated to a complete basis.", "thermal_terms": "An ideal gas at 1 bar, of rigid rotors with PBE0-D3(BJ)'s unscaled harmonic vibrations. The entropy of modes under about 100 cm⁻¹ is damped by Grimme's formula. Only one conformer counts, so entropies and free energies of floppy molecules are rough. All the methods share these terms, and the spin–orbit shift.", "charges_and_bond_orders": "Intrinsic charges and spin populations come from the DFT code's own form of intrinsic atomic orbitals, and bond orders are Wiberg–Mayer indices in similar orbitals.", "spin_orbit_coupling": "Its shift is that of self-consistent two-component PBE0, in a triple-zeta basis with spin–orbit core potentials on heavy atoms. A light degenerate radical has its first-order lowering instead, and a free F, Cl or Br atom has its hydride's shift plus that lowering (an atom's from the DFT code's built-in PBE atom)."}, "check_against_measurements": "This reaction counts as unchecked, as the check had too few cases like it. On 36 measured main-group bond enthalpies (nearly all to H, halogens or alkyls, and none of them to Ga or In), ωB97M-V is off by a mean of 10 kJ/mol (3.1%), and passes the marks that were set beforehand.", "check_of_the_search": "Of 139 random reactions that were searched again, with 2.5 times the effort and other random starts, 0 of 263 species and 2 of 32 saddles came out over 4 kJ/mol lower. The largest fall in a barrier was 41 kJ/mol (13%). The reaction enthalpies moved by a mean of 0.1 kJ/mol (0.04%). That leaves out 1 whose repeat hadn't ended.", "products_less_reactants": {"enthalpy_at_298_K_kJ_per_mol": {"ωB97M-V": 384.4, "PBE0-D3(BJ)": 370.7, "r²SCAN-D4": 367.1, "ωB97M(2)": 392.0, "CCSD(T)": 390.9}, "agreement": "The 5 values agree on its sign. They span 25 kJ/mol, or 6% of ωB97M-V's.", "its_parts_kJ_per_mol": {"ωB97M-V electronic energy": 396.6, "spin–orbit shift": -1.1, "PBE0-D3(BJ) zero-point energy": -15.8, "heating to 298 K": 4.8}, "PBE0-D3(BJ)_entropy_at_298_K_J_per_mol_K": 162, "ωB97M-V_Gibbs_energy_at_1_bar_kJ_per_mol": {"298 K": 336, "500 K": 303, "700 K": 271}, "D3(BJ)_dispersion's_part_of_PBE0's_value_kJ_per_mol": 3.5}, "the_broken_bond_in_PBE0-D3(BJ)": {"ligand": "OH", "distances_Å": {"Sn–O": 1.962}, "bond_order": 0.73, "relaxed_force_constant_N_per_m": 320, "ligand's_intrinsic_charge_e": -0.5, "ligand's_Bader_charge_e": -0.65, "electronic_energy_to_part_the_unrelaxed_fragments_kJ_per_mol": 394, "their_relaxation_afterwards_kJ_per_mol": {"the rest": -12, "the ligand": 0}}, "ceilings_on_the_rate": {"method": "A rough ceiling, as no path was searched: the equilibrium constant, times the rate at which the two products would rejoin if every collision of hard spheres 5 Å across did so, and at most kT/h. A barrier to rejoining, a change of spin or the need to line up makes the real rate lower, perhaps by powers of ten. It's the forward rate alone, in the high-pressure limit, so a small molecule at a reactor's pressure can be far slower, and a surface far faster. The rates aren't checked against measurements, and an error of 10 kJ/mol changes one 8-fold at 300 °C. The methods share their entropies, whose error can be tenfold too, and isn't in the spread.", "200 °C": {"log10_of_the_rate_per_s": {"ωB97M-V": -24.0, "PBE0-D3(BJ)": -22.5, "r²SCAN-D4": -22.1, "ωB97M(2)": -24.8, "CCSD(T)": -24.7}, "spread_across_methods_in_powers_of_ten": 2.8, "in_ωB97M-V": {"set_by": "the products' parting", "ΔH_kJ_per_mol": 384, "log10_of_the_prefactor_of_exp(−ΔH/RT)_per_s": 18.5}}, "300 °C": {"log10_of_the_rate_per_s": {"ωB97M-V": -16.6, "PBE0-D3(BJ)": -15.4, "r²SCAN-D4": -15.0, "ωB97M(2)": -17.3, "CCSD(T)": -17.2}, "spread_across_methods_in_powers_of_ten": 2.3, "in_ωB97M-V": {"set_by": "the products' parting", "ΔH_kJ_per_mol": 384, "log10_of_the_prefactor_of_exp(−ΔH/RT)_per_s": 18.4}}, "400 °C": {"log10_of_the_rate_per_s": {"ωB97M-V": -11.4, "PBE0-D3(BJ)": -10.4, "r²SCAN-D4": -10.1, "ωB97M(2)": -12.0, "CCSD(T)": -11.9}, "spread_across_methods_in_powers_of_ten": 1.9, "in_ωB97M-V": {"set_by": "the products' parting", "ΔH_kJ_per_mol": 383, "log10_of_the_prefactor_of_exp(−ΔH/RT)_per_s": 18.3}}}, "species": [{"species": "SnMe(OH)3", "name": "trihydroxo(methyl)tin", "formula": "CH6O3Sn", "spin": "singlet", "starts_relaxed": {"by the learned potential": 32, "by DFT, until clearly higher": 2}, "in_PBE0-D3(BJ)": {"bonds_to_the_centre": [{"ligand": "Me", "count": 1, "distances_Å": {"Sn–C": 2.11}, "bond_order": 0.87, "relaxed_force_constant_N_per_m": 232, "ligand's_intrinsic_charge_e": -0.24}, {"ligand": "OH", "count": 3, "distances_Å": {"Sn–O": 1.962}, "bond_order": 0.73, "relaxed_force_constant_N_per_m": 320, "ligand's_intrinsic_charge_e": -0.5}], "angles_degrees": {"C–Sn–O": [112], "O–Sn–O": [106]}, "centre's_charge_e": {"intrinsic": 1.72, "Bader": 2.23}, "dipole_moment_D": 0.4, "highest_filled_level_eV": -8.44, "orbital_gap_eV": 7.31, "zero_point_energy_kJ_per_mol": 198.7, "entropy_at_298_K_J_per_mol_K": 393, "strongest_harmonic_infrared_bands_[cm⁻¹,km/mol]": [[210, 76], [275, 90], [625, 297], [845, 271], [3903, 195]], "atoms_Å": "Sn 0.000 0.000 0.000; C 0.308 -0.760 -1.944; H -0.591 -1.280 -2.269; H 0.522 0.066 -2.619; H 1.149 -1.451 -1.926; O 1.683 0.276 0.970; H 1.725 1.142 1.381; O -0.923 1.732 -0.011; H -1.657 1.754 0.606; O -1.087 -1.200 1.109; H -0.695 -1.346 1.972"}}, {"species": "SnMe(OH)2", "name": "dihydroxo(methyl)tin", "formula": "CH5O2Sn", "spin": "doublet", "⟨S²⟩_in_ωB97M-V": 0.755, "starts_relaxed": {"by the learned potential": 32, "by DFT, until clearly higher": 2}, "in_PBE0-D3(BJ)": {"bonds_to_the_centre": [{"ligand": "Me", "count": 1, "distances_Å": {"Sn–C": 2.155}, "bond_order": 0.9, "relaxed_force_constant_N_per_m": 180, "ligand's_intrinsic_charge_e": -0.22}, {"ligand": "OH", "count": 2, "distances_Å": {"Sn–O": 1.985}, "bond_order": 0.79, "relaxed_force_constant_N_per_m": 285, "ligand's_intrinsic_charge_e": -0.48}], "angles_degrees": {"C–Sn–O": [103], "O–Sn–O": [107]}, "centre's_charge_e": {"intrinsic": 1.19, "Bader": 1.56}, "centre's_intrinsic_spin_population": 0.61, "dipole_moment_D": 1.56, "highest_filled_level_eV": -6.15, "orbital_gap_eV": 2.87, "zero_point_energy_kJ_per_mol": 160.3, "entropy_at_298_K_J_per_mol_K": 371, "strongest_harmonic_infrared_bands_[cm⁻¹,km/mol]": [[229, 136], [585, 202], [787, 113], [808, 49], [3911, 133]], "atoms_Å": "Sn 0.000 0.000 0.000; C 1.439 -1.558 -0.376; H 2.384 -1.117 -0.686; H 1.019 -2.164 -1.179; H 1.571 -2.155 0.524; O -1.659 -1.008 0.414; H -2.461 -0.485 0.439; O -0.246 0.830 -1.786; H -0.966 1.458 -1.851"}}, {"species": "OH", "name": "hydroxyl radical", "formula": "HO", "smiles": "[OH]", "spin": "doublet", "⟨S²⟩_in_ωB97M-V": 0.753}], "run_times": ["search over shapes, conformers and spins, with the learned potential OrbMol-v2, 3 runs (2 to 11 atoms): 14 to 72 s each on 4 vCPUs (AMD EPYC, Intel Xeon).", "PBE0-D3(BJ) relaxations and vibrations, in the DFT code, 3 runs (2 to 11 atoms): 5 to 292 s each on 4 vCPUs (AMD EPYC).", "single points in four functionals, with PBE0's charges and bond orders, in the DFT code, 3 runs (2 to 11 atoms): 8 to 104 s each on 4 vCPUs (AMD EPYC).", "PBE0 single points without and with spin–orbit coupling, in the DFT code, 3 runs (2 to 11 atoms): 4 to 31 s each on 4 vCPUs (AMD EPYC).", "CCSD(T) in a triple-zeta basis, and MP2 in a quadruple-zeta one, in the DFT code (11 atoms): 52 s on 16 vCPUs (AMD EPYC).", "CCSD(T) in a triple-zeta basis, and MP2 in a quadruple-zeta one, in the DFT code (9 atoms): 183 s on 8 vCPUs (AMD EPYC).", "CCSD(T) in a triple-zeta basis, and MP2 in a quadruple-zeta one, in the DFT code (2 atoms): 3 s on 4 vCPUs (AMD EPYC).", "PBE0-D3(BJ) single points of the two unrelaxed fragments, in the DFT code (9 atoms): 9 s on 4 vCPUs (AMD EPYC)."]}